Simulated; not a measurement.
{"fragment": "TaF5", "formula": "TaF5", "face": "TaSi₂(10-12)", "about": "Part of a network of reactions for the thermal atomic layer deposition of TaSi2 on itself. The slab was cut from the crystal at rev-vdW-DF2's lattice (a = 4.800, c = 6.586 Å), and is 7.6 Å thick, with its lowest 52% of atoms held and Si outermost. In rev-vdW-DF2 it had the lowest surface energy of 24 endings of 6 low-index faces that aren't polar, each in its smallest cell, at chemical potentials midway between those of the film's equilibria with its two neighbouring solids. In rev-vdW-DF2's tests of this slab with Cl, CO and an adatom, a finer k-mesh than the energies' moved an energy of adsorption by up to 0.009 eV (0.6%), a wider cell (where the site was the same) by 0.01 eV (0.7%), and more held layers by 0.06 eV (3.8%), where the percentages are of those energies' mean size.", "method": "Plane-wave PAW DFT. rev-vdW-DF2 made the structures and vibrations, from starts that learned potentials proposed, and r²SCAN+rVV10, optB88-vdW and RPBE are single points on those structures. optB88-vdW is close kin to rev-vdW-DF2, so their agreement shows little, and RPBE has no dispersion, so it binds large fragments too weakly. A star marks what is adsorbed. Each fragment is alone in its cell on a clean face, where a film that grows is crowded and rough. Energies are electronic, with no zero-point energy unless they say so. The slab is Ta27Si60, with its lowest 45 atoms held, in a cell of 1.53 nm² by 25 Å, with a dipole correction. Its k-mesh is 2×2 shifted for structures and 3×3 shifted for energies, which are extrapolated from a Gaussian smearing of 0.2 eV. Each energy had a search for lower electronic states. rev-vdW-DF2's also tested for a magnet, and the other methods have spin only where it found one. Free molecules and solids were relaxed in rev-vdW-DF2 too, in cells and meshes of their own, and each method has one cutoff for them and the slab. Atoms count as bonded within 1.22 times the sum of their covalent radii plus 0.1 Å, and hollows of different stacking aren't told apart. Wavenumbers are with the slab held still, so by the reduced mass the stretch of a bond to one of its atoms is too low, by up to about half where that atom is much the lighter.", "search": "The learned potential PET-MAD relaxed 64 starts, which were made by bringing the free molecule down onto the face, and as that could put its centre on the slab, 48 more that were docked. It then tried 32 changes to the lowest. Another learned potential relaxed 96 more starts. DFT relaxed 5 of the proposed structures.", "known_errors": ["Against 9 binding energies of H, O and small molecules on Ru, Rh and Ir, derived from measurements, the mean absolute error was 0.33 eV (29% of the mean size) in rev-vdW-DF2, 0.49 (43%) in r²SCAN+rVV10, 0.33 (29%) in optB88-vdW and 0.29 (25%) in RPBE. In rev-vdW-DF2, all of them were too strong. RPBE's error is mostly that of NH₃ and two alkanes, which it binds too weakly or not at all. In rev-vdW-DF2, 7 differences between them of over 0.2 eV (0.61 on average) were 25% off, and 100% had the right sign. So rev-vdW-DF2 missed our pass mark (0.2 eV and 25%, with differences under 50% off and 85% right in sign). Trends between faces are barely tested. No measured case had a halogen, a precursor or a large ligand, or was on Mo or a compound.", "In all 26 whole reactions that were checked against tabulated enthalpies (of metal halides, carbonyls and RuO₄), all four methods put the way from the gaseous precursor to the film too far uphill, by a mean 1.6 to 1.9 eV a molecule (47% to 57% of the mean size). Their spread doesn't show this error, and how it's shared among the steps is unknown.", "A random 75 early fragments were searched again, about three times as hard and from another seed. In rev-vdW-DF2 that found a state over 0.1 eV lower (3% of a mean formation energy) in 6 of them, by at most 0.8 eV. The larger ones among them had had about 50 to 65 starts on PET-MAD, where later ones have 112."], "adsorption_energy_eV": {"reaction": "TaF5(g) → TaF5*", "rev-vdW-DF2": -0.72, "r²SCAN+rVV10": -0.92, "optB88-vdW": -0.85, "RPBE": 0.06, "range": "0.98 eV, 154% of their mean size (0.20 eV without RPBE)", "signs": "differ, but only by RPBE's"}, "formation_energy_eV": {"reaction": "Ta(solid) + 5 HF(g) → TaF5* + 2.5 H2(g)", "rev-vdW-DF2": -6.04, "r²SCAN+rVV10": -6.54, "optB88-vdW": -6.58, "RPBE": -5.2, "range": "1.38 eV, 23% of their mean size (0.54 eV without RPBE)", "signs": "agree"}, "desorption": {"about": "Whole, by detailed balance with an ideal gas, assuming that every collision sticks with no barrier, on 15 sites a nm². It may react sooner. The adsorbate's atoms vibrate harmonically on a rigid slab, with imaginary modes and those under 50 cm⁻¹ raised to that, which understates the entropy of what is loosely bound.", "°C": [200, 300, 400], "rev-vdW-DF2_zero_point_change_on_adsorbing_eV": 0.0, "free_energy_of_adsorption_at_10_Pa_eV": {"rev-vdW-DF2": [0.51, 0.75, 0.99], "r²SCAN+rVV10": [0.31, 0.55, 0.79], "optB88-vdW": [0.38, 0.62, 0.86]}, "log10_rate_constant_per_s": {"rev-vdW-DF2": [9.1, 10.3, 11.0], "r²SCAN+rVV10": [7.0, 8.5, 9.5], "optB88-vdW": [7.7, 9.1, 10.1], "range": [2.1, 1.8, 1.5]}, "unbound_at_this_structure_or_too_weakly_bound_for_a_rate_in": ["RPBE"]}, "in_rev-vdW-DF2": {"bonded": "Ta to 1 Si; F to 1 Ta", "bonds_to_the_slab_Å": {"Ta1–Si(s)": [2.8], "F3–Ta(s)": [2.25]}, "own_bonds_Å": {"Ta1–F2": 1.87, "Ta1–F3": 2.02, "Ta1–F4": 1.89, "Ta1–F5": 1.86, "Ta1–F6": 1.89}, "bader_charge_e": -0.35, "bader_charges_e": {"Ta1": 2.95, "F2": -0.61, "F3": -0.75, "F4": -0.66, "F5": -0.62, "F6": -0.67}, "work_function_eV": {"clean": 4.94, "with_it": 5.27}, "d_band_centre_of_the_bonded_atoms_when_clean_eV": 0.62, "largest_move_of_a_slab_atom_Å": 0.17, "wavenumbers_cm-1": "22 35 49 55 77 93 122 157 176 190 210 262 287 441 611 628 644 677", "poses_and_their_eV_above_it_on_the_structures_mesh": [["Ta to 1 Si; F to 1 Ta", 0.0], ["Ta to 1 Si and 1 Ta; F to 1 Ta", 0.04], ["Ta to 1 Si; F to 1 Ta", 0.07], ["Ta to 1 Si; F to 1 Ta (×2)", 0.2], ["Ta to 1 Si and 1 Ta; F to 1 Ta; F to 1 Si", 0.27]], "structure_Å": "Ta1 0.00 0.00 2.61; F2 -0.56 0.89 4.16; F3 -1.10 1.34 1.56; F4 -1.48 -1.17 2.46; F5 1.09 -1.36 3.26; F6 1.49 1.11 2.24; Si(s) 0.38 -0.85 -0.03; Ta(s) -1.25 1.17 -0.68"}, "run_times": ["a search for a fragment's poses with the learned potential PET-MAD (93 atoms): 420 s on 16 vCPUs (AMD EPYC).", "relaxations with a learned potential, and not DFT (93 atoms): 14 s on one shared H100.", "rev-vdW-DF2 relaxation of a slab, 6 runs (87 to 93 atoms): 36 to 153 s each on 16 vCPUs (AMD EPYC).", "rev-vdW-DF2 single point on a slab, with a search for lower electronic states, 4 runs (87 to 93 atoms): 24 to 328 s each on 16 vCPUs (AMD EPYC).", "r²SCAN+rVV10 single point on a slab, with a search for lower electronic states, 2 runs (87 to 93 atoms): 135 to 167 s each on 16 vCPUs (AMD EPYC).", "optB88-vdW single point on a slab, with a search for lower electronic states, 2 runs (87 to 93 atoms): 43 to 61 s each on 16 vCPUs (AMD EPYC).", "RPBE single point on a slab, with a search for lower electronic states, 2 runs (87 to 93 atoms): 48 to 49 s each on 16 vCPUs (AMD EPYC).", "rev-vdW-DF2 force constants of an adsorbate by finite differences in the DFT code (93 atoms): 561 s on 16 vCPUs (AMD EPYC)."]}